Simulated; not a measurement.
{"formula": "Sr4Mg3Rh2", "space_group": "C2/m", "property": "electric field gradients and quadrupole couplings", "method": {"name": "r²SCAN", "program": "dft", "known_error": "In our tests on 74 crystals, 83 quadrupole couplings of various elements lay typically 10% from the measured ones, and within 25% four times in five, though small ones can be far off."}, "notes": ["The gradients are for atoms at rest. Vzz is the tensor's principal value of largest size. A coupling is the size of eQVzz/h, for the isotope's tabulated quadrupole moment Q (Stone, IAEA, INDC(NDS)-0833, 2021). A site's number counts its element's sites in the structure's order."], "caution": "Some of these results are doubtful; see the notes after them.", "structure": {"cell": {"a": 17.291, "b": 4.243, "c": 8.004, "beta": 110.64}, "sites": [["Sr", "4i", 0.2259, 0, 0.1783], ["Sr", "4i", 0.4243, 0, 0.6436], ["Mg", "2a", 0, 0, 0], ["Mg", "4i", 0.0946, 0, 0.7498], ["Rh", "4i", 0.4089, 0, 0.0489]], "relaxed_in": "r²SCAN", "starting_structure": "a calculated one from the Alexandria database"}, "values": {"sites": {"Sr1": {"Vzz_1e21_V_per_m2": -4.14, "asymmetry": 0.66, "isotope": "87Sr", "quadrupole_coupling_size_MHz": 30.6, "highest_NQR_line_MHz": 4.91}, "Sr2": {"Vzz_1e21_V_per_m2": -3.62, "asymmetry": 0.06, "isotope": "87Sr", "quadrupole_coupling_size_MHz": 26.7, "highest_NQR_line_MHz": 4.45}, "Mg1": {"Vzz_1e21_V_per_m2": 2.0, "asymmetry": 0.18, "Vzz_axis": "at 89° to its shortest bond (to Rh)", "isotope": "25Mg", "quadrupole_coupling_size_MHz": 9.6, "highest_NQR_line_MHz": 2.86}, "Mg2": {"Vzz_1e21_V_per_m2": 1.42, "asymmetry": 0.69, "Vzz_axis": "at 86° to its shortest bond (to Rh)", "isotope": "25Mg", "quadrupole_coupling_size_MHz": 6.82, "highest_NQR_line_MHz": 1.9}, "Rh": {"Vzz_1e21_V_per_m2": -6.01, "asymmetry": 0.63}}}, "ground_state": {"method": "r²SCAN", "program": "dft", "energy_above_hull_meV_per_atom": 47, "magnetic_order": "none"}, "notes_on_the_results": {"notes": ["At Sr1, Sr2 and Rh, a coarser mesh of k-points may change the gradient by up to a quarter, or by 0.04 × 10²¹ V/m² where it is small."]}, "run_times": {"this_property": ["r²SCAN single point with electric field gradients, 2 runs (9 atoms): 19 s (768 k-points) and 31 s (1,440 k-points) on 16 vCPUs (AMD EPYC)."]}}